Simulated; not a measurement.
{"formula": "AgPdF5", "space_group": "Immm", "property": "surface energy and work function", "of": {"face": "(1 1 0)", "termination": "half a plane of F, with F at 0.69 Å and AgPdF2 at 1.70 Å beneath it as cut"}, "method": {"name": "r²SCAN on a slab", "program": "dft", "known_error": "In our r²SCAN tests on four faces of Fe and Ni, work functions were 0.25 to 1.0 eV too low, and Fe's mean surface energy matched measurement; other magnets' are untested."}, "notes": ["The slab was started in the crystal's magnetic order, and no other was tried at the face.", "The surface stress is rough: in our test on one face of a metal, it went from 0.8 to 1.9 N/m with the mesh and the thickness.", "The cut leaves half of one plane on each side, and a face that ends in a whole plane can have very different values.", "The cut breaks 6.5 Ag–F (2.39 Å) and 3.2 Pd–F (1.99 Å) bonds per nm², for the two new faces together.", "The slab is bare and stoichiometric. A learned potential (PET-OMat) chose its cut and starting positions, from which r²SCAN relaxed it, with its middle held. A reconstruction may have been missed, and no other thickness was tried.", "The remaining notes are on the crystal's structure and ground state.", "Without a U, r²SCAN can turn an insulating oxide or halide with moments into a metal.", "r²SCAN can give a metal moments that are too large, or that the real one lacks, and can choose the wrong order."], "caution": "Some of these results are doubtful; see the notes after them.", "structure": {"cell": {"a": 3.987, "b": 6.517, "c": 8.118}, "sites": [["Ag", "2a", 0, 0, 0], ["Pd", "2c", 0.5, 0.5, 0], ["F", "2d", 0.5, 0, 0.5], ["F", "4h", 0, 0.2971, 0.5], ["F", "4i", 0, 0, 0.2595]], "relaxed_in": "r²SCAN", "starting_structure": "a calculated one from the Alexandria database", "slab": {"atoms": 56, "thickness_A": 13.6, "surface_cell": {"a": 5.57, "b": 11.15, "gamma": 86.5}}}, "values": {"surface_energy_J_per_m2": 0.3, "work_function_eV": 7.7, "tensile_surface_stress_averaged_over_directions_N_per_m": 1.0, "outer_atoms_move_out_from_slab_middle_A": {"F": -0.07}}, "ground_state": {"method": "r²SCAN", "program": "dft", "energy_above_hull_meV_per_atom": 22, "magnetic_order": "ferromagnetic", "kind_of_order_is_decided_in_this_method": false}, "notes_on_the_results": {"notes": ["The atoms of so soft a crystal can stay where the learned potential left them, with forces under the limit, so the outer atoms' moves are unsure.", "Another cut of this face gives 0.31 J/m², as the mean of its two sides.", "The remaining notes are on the crystal's structure and ground state.", "The magnetic order is undecided, since the lowest states are too close to rank with confidence."]}, "run_times": {"this_property": ["The learned potential PET-OMat, first guess at the structure, which DFT may not use (7 atoms): 9 s on 4 vCPUs (AMD EPYC).", "The learned potential PET-OMat, screening and relaxations of candidate slabs, 3 runs (at most 96 atoms): from 43 s (1 face) to 8.3 min (13 faces) on 16 vCPUs, summing to 12 min.", "r²SCAN relaxation in a fixed cell, 4 runs (spin-polarised, cell with vacuum): from 1.8 min (28 atoms, 49 k-points, 6 steps) to 4.8 min (56 atoms, 28 k-points, 8 steps) on 16 vCPUs, summing to 11 min.", "r²SCAN single point, 8 runs (spin-polarised): from 32 s (7 atoms, 2,000 k-points) to 5.3 min (42 atoms, 70 k-points, cell with vacuum) on 16 vCPUs (AMD EPYC), summing to 16 min.", "Together these used 10 vCPU-hours.", "These runs were for 4 cuts of its faces together."]}}